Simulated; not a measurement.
{"what": "The passage of one Ar atom from the gas through monolayer 1H-MoS₂ with a vacancy of one Mo and three of its S neighbours (cut from the upper face).", "series": ["Gases through monolayer 1H-MoS₂ with a vacancy of one Mo and three of its S neighbours (cut from the upper face) (the gas changes)", "Ar through openings in monolayer 1H-MoS₂ (the opening changes)"], "method": "Plane-wave PAW DFT in VASP 6.6.1, with Gaussian smearing of 0.01 eV, and a correction of the energy for the cell's dipole. Structures, and every value that names no other method, are from r²SCAN+rVV10 on Γ alone, at its own lattice constant. Structures, paths and vibrations are on quicker settings (450 eV, coarser grids and softer datasets), and the values under energies are single points at 500 eV. At each minimum and top the next lower total moment was tried too. So was the next higher, if the free guest and the empty sheet have that much, if moments were opposed, or if the gap for turning a spin was under 1.2 eV. Where a low-lying state had two or more unpaired electrons on separate atoms, one start with those opposed was tried as well. The values of HSE06+D3(BJ), rev-vdW-DF2, RPBE+D3(0) are single points at those structures, from r²SCAN+rVV10's lowest spin state and any of another total within 0.4 eV, and not their own minima or saddles. D3 is added by the library dftd3, with no three-body term. Each value under energies includes the change that r²SCAN+rVV10 gave on a shifted 2×2 k-mesh. The periodic cell is neutral, with one guest, and the sheet free-standing, with no substrate or field. Spin is collinear, with no spin–orbit coupling. Energies are static, with no zero-point or thermal terms, except where they say so.", "search": "The learned potential PET-MAD-S 1.6 proposed the structures. It relaxed the gas from 36 random places and turns within the sheet, each at a fixed height and within 2.0 Å of the defect's middle, and from ten above it. From 6 of the lowest of those in which the gas and the sheet stayed whole, it pulled the gas out to both sides, which gave 6 whole ways through. r²SCAN+rVV10 followed the lowest 2 unlike ones from end to end, by our own optimiser: each image was relaxed across the path, with a spring to its proposed place, and the saddles of any highest humps were then converged with no spring. A saddle's order was tested only in the gas's own vibrations. Minima were relaxed in r²SCAN+rVV10 with every atom free and the cell fixed. No way was tried on which the gas comes out in pieces or changes atoms with the sheet, and reactions weren't searched for, so a lower route or minimum may exist.", "lab_check": "This kind missed four of its five marks against measurements, in r²SCAN+rVV10, one of them only for want of two rates. The barriers out of bilayer silica's cage for Ar, Kr and Xe are 1% under, 11% over and 22% over those that we infer from release temperatures on Ru (Zhong et al., Adv. Funct. Mater. 29, 1806583), so their rise from Ar to Xe is 57% too steep. Ten wells on graphene are 19% deeper in all than values scaled from graphite's, and neon's twice as deep. Three wells' heights are within 4%. Of twelve measured limits on rates through perfect sheets, ten are met, and for two we have no rate. We found no measured barrier for a known vacancy, boundary or hole, so those are unchecked.", "known_errors": "The search can miss a lower path or minimum. Eight random cases were searched again, harder and from another seed: seven gave the same within 2 meV, and one a top 16% higher. In cells 1.8 times as large, three cases on graphene and h-BN had tops and wells within 7%. The other functionals are at the main one's lattice constant, so part of their spread is strain. In graphene and h-BN, RPBE gains about 0.8 eV for each Å by which the sheet's bonds lengthen in all, which can be most of a low barrier, and rev-vdW-DF2 a third of that. On the chalcogenides that turns the relaxations' noise into up to 0.01 eV, or all of helium's well. ", "definitions": "Energies count from the free, relaxed gas and the empty sheet, unless they say otherwise. The path runs from above the sheet to below it. A height is that of the gas's centre of mass over the sheet's middle plane, as that lies about the opening. A well is a minimum in which the gas is whole, and none of its atoms lies within 1.2 times their covalent radii's sum of one of the sheet's. A minimum that fails that test counts as bonded, but for a noble gas's. The energy that is simply called the well's is that of the lowest before the path's first hump, or where the faces are alike, of any deeper one after its last, whose mirror image would come first. One within the opening is any between the first and last humps, and can lie outside the sheet. The contacts are the shortest, and the tightest for the atoms' covalent radii, and needn't be whole shells. An element's widening is the mean move, away from the gas and within the sheet's plane, of its atom that is nearest to the gas and any up to 0.3 Å further.", "empty_sheet": {"cell": "Mo26S51", "lattice_constant_A": 3.176, "faces_are_alike": false, "widest_straight_channel_radius_to_the_nuclei_A": 1.73, "cell_moment_muB": 0, "gap_between_the_cells_levels_at_Γ_eV": {"r²SCAN+rVV10": 0.98, "HSE06+D3(BJ)": 1.43}, "about": "It was relaxed from the lowest form that an earlier search, in our DFT code, had found from starts near the plain cut. One whose atoms have hopped to other sites could be lower.", "largest_move_as_the_opening_relaxed_A": 2.44, "rebuilt": "The form that is used here has moved one S from a height of -1.6 to 0.8 Å."}, "free_gas": {"moment_muB": 0}, "outcome": "At the path's start one of the sheet's atoms has gone over to its other face, so the well there is of another form of the opening, and isn't given. The path's images include that atom's move, which the gas needn't cause.", "energies": {"top_over_the_free_gas_eV": {"r²SCAN+rVV10": 4.04, "HSE06+D3(BJ)": 3.79, "rev-vdW-DF2": 4.07, "RPBE+D3(0)": 4.33}, "well_within_the_opening_over_the_free_gas_eV": {"r²SCAN+rVV10": -0.149, "HSE06+D3(BJ)": -0.195, "rev-vdW-DF2": -0.129, "RPBE+D3(0)": -0.125}, "well_after_the_top_over_the_free_gas_eV": {"r²SCAN+rVV10": -0.164, "HSE06+D3(BJ)": -0.201, "rev-vdW-DF2": -0.14, "RPBE+D3(0)": -0.135}, "top_over_the_well_within_the_opening_eV": {"r²SCAN+rVV10": 4.19, "HSE06+D3(BJ)": 3.98, "rev-vdW-DF2": 4.2, "RPBE+D3(0)": 4.45}}, "agreement": {"top_over_the_free_gas": "The 4 functionals span 0.54 eV (13% of r²SCAN+rVV10's value), and agree on the sign."}, "the_gas's_vibrations_per_cm": {"about": "Harmonic, with the sheet held still, and negative where imaginary. Those under about 100 are within the noise.", "at_the_top": [154, 240], "along_the_path": -95}, "what_zero_point_energy_would_add_to_the_top_eV": 0.024, "rates": {"about": "Passages a second through one opening, from the gas at 1 bar, by harmonic transition-state theory with no tunnelling: the prefactor times exp(−top/kT). The prefactor has the ideal gas's free energy, and its vibrations and zero-point energy, free and at the top, with the sheet held still and soft or imaginary modes taken as at least 50 cm⁻¹. It counts one saddle, however many alike there are, and assumes that the opening is empty, so it's rough, by a factor of ten or more. A method whose rate would exceed that at which the gas arrives at the channel is left out.", "at_25_C": {"the_gas's_entropy_J_per_mol_K": 155, "log10_of_arrivals_per_s": 8.4, "log10_of_the_prefactor_per_s": 5.8, "log10_of_the_rate_per_s": {"r²SCAN+rVV10": -62.5, "HSE06+D3(BJ)": -58.2, "rev-vdW-DF2": -63.0, "RPBE+D3(0)": -67.4}, "spread_in_decades": 9.1}, "at_400_C": {"the_gas's_entropy_J_per_mol_K": 172, "log10_of_arrivals_per_s": 8.2, "log10_of_the_prefactor_per_s": 6.0, "log10_of_the_rate_per_s": {"r²SCAN+rVV10": -24.2, "HSE06+D3(BJ)": -22.4, "rev-vdW-DF2": -24.4, "RPBE+D3(0)": -26.4}, "spread_in_decades": 4.0}}, "well_within_the_opening": {"height_A": 3.51, "from_the_axis_A": 1.73, "closest_contacts_A": ["Ar to Mo 4.15", "Ar to S 3.72", "Ar to S 3.76", "Ar to Mo 4.27", "Ar to S 3.83", "Ar to S 3.84"], "bader_charge_e": -0.01, "widening_A": {"Mo": 0.0, "S": 0.0}, "largest_move_of_a_sheet_atom_A": 0.01, "cell_moment_muB": 0, "gap_between_the_cells_levels_at_Γ_eV": {"r²SCAN+rVV10": 0.99, "HSE06+D3(BJ)": 1.44}}, "well_after_the_top": {"height_A": -3.82, "from_the_axis_A": 1.77, "closest_contacts_A": ["Ar to Mo 4.17", "Ar to Mo 4.17", "Ar to S 3.81", "Ar to S 3.82", "Ar to S 3.84", "Ar to S 3.84"], "bader_charge_e": -0.01, "largest_move_of_a_sheet_atom_A": 0.01, "cell_moment_muB": 0, "gap_between_the_cells_levels_at_Γ_eV": {"r²SCAN+rVV10": 0.99, "HSE06+D3(BJ)": 1.44}}, "top_of_the_path": {"height_A": -0.24, "from_the_axis_A": 0.44, "closest_contacts_A": ["Ar to S 2.88", "Ar to S 2.88", "Ar to S 2.89", "Ar to Mo 2.97", "Ar to Mo 2.97", "Ar to Mo 3.34", "Ar to Mo 3.35"], "bader_charge_e": -0.06, "widening_A": {"S": 0.63, "Mo": 0.12}, "largest_move_of_a_sheet_atom_A": 1.54, "cell_moment_muB": 0, "largest_opposed_moments_in_the_atoms'_spheres_muB": {"r²SCAN+rVV10": [0.58, -0.58], "HSE06+D3(BJ)": [0.74, -0.74], "rev-vdW-DF2": [0.08, -0.08], "RPBE+D3(0)": [0.33, -0.33]}, "gap_between_the_cells_levels_at_Γ_eV": {"r²SCAN+rVV10": 0.69, "HSE06+D3(BJ)": 1.29}, "energy_of_deforming_the_sheet_alone_eV": 2.67}, "path": {"about": "In r²SCAN+rVV10 on the quicker settings and the coarser mesh, with the smearing's entropy. Here energies count from the first image, in which the gas is already near the sheet. The images include the saddles that were climbed. The others are only roughly relaxed, on springs, and can lie a few per cent over those. Of two humps that mirror each other only one was climbed.", "images_eV": [0.0, -0.01, 0.37, -0.06, -0.04, -0.03, -0.03, -0.05, -0.05, -0.03, 0.06, 0.53, 1.37, 2.56, 3.66, 4.17, 3.62, 2.2, 0.93, 0.16, -0.07, -0.06], "saddles": [{"eV": 4.17}], "other_paths_tops_eV": [4.17]}, "structures": {"about": "Cartesian positions in Å, from r²SCAN+rVV10, of the guest and then of 24 of the sheet's atoms about its way.", "cell": [[14.29, 8.25, 0.0], [-14.29, 8.25, 0.0], [0.0, 0.0, 17.0]], "empty": ["Mo 3.17 0.05 -0.02", "S 4.70 -0.86 1.54", "S 4.72 -0.91 -1.57", "S -3.02 1.74 1.44", "S -3.20 1.85 -1.70", "S 1.17 -0.68 0.84", "Mo -1.60 2.76 -0.20", "S 0.07 1.60 -1.21", "Mo 1.65 2.79 -0.08", "S 3.13 1.86 1.54", "S 3.20 1.81 -1.62", "S 1.57 4.57 1.51", "S 1.64 4.57 -1.63", "Mo -1.59 -2.82 -0.08", "S -0.04 -3.64 1.54", "S 0.04 -3.68 -1.62", "Mo 1.54 -2.77 -0.02", "S 3.09 -3.65 1.54", "S 3.15 -3.63 -1.57", "S -3.17 -3.64 1.51", "S -3.14 -3.71 -1.63", "S -4.68 -0.89 1.46", "Mo -3.19 0.00 -0.20", "S -1.35 -0.86 -1.21"], "well_within_the_opening": ["Ar -1.47 -0.91 3.60", "Mo 3.17 0.05 -0.02", "S 4.71 -0.86 1.54", "S 4.72 -0.91 -1.57", "S -3.03 1.75 1.44", "S -3.21 1.85 -1.70", "S 1.17 -0.68 0.83", "Mo -1.60 2.76 -0.20", "S 0.07 1.60 -1.21", "Mo 1.65 2.79 -0.08", "S 3.14 1.86 1.54", "S 3.20 1.81 -1.62", "S 1.57 4.56 1.51", "S 1.64 4.57 -1.62", "Mo -1.59 -2.82 -0.08", "S -0.04 -3.65 1.54", "S 0.04 -3.68 -1.62", "Mo 1.54 -2.77 -0.02", "S 3.09 -3.65 1.54", "S 3.15 -3.63 -1.57", "S -3.17 -3.64 1.51", "S -3.14 -3.71 -1.63", "S -4.68 -0.89 1.46", "Mo -3.19 0.00 -0.20", "S -1.35 -0.86 -1.20"], "well_after_the_top": ["Ar 1.54 -0.89 -3.74", "Mo 3.17 0.05 -0.02", "S 4.71 -0.86 1.54", "S 4.72 -0.91 -1.57", "S -3.02 1.74 1.44", "S -3.20 1.85 -1.70", "S 1.17 -0.68 0.83", "Mo -1.60 2.77 -0.20", "S 0.07 1.60 -1.21", "Mo 1.65 2.79 -0.08", "S 3.14 1.86 1.54", "S 3.21 1.81 -1.62", "S 1.57 4.56 1.51", "S 1.64 4.57 -1.63", "Mo -1.59 -2.82 -0.08", "S -0.04 -3.64 1.54", "S 0.04 -3.68 -1.62", "Mo 1.54 -2.77 -0.02", "S 3.09 -3.65 1.54", "S 3.15 -3.63 -1.57", "S -3.17 -3.64 1.51", "S -3.14 -3.71 -1.63", "S -4.68 -0.89 1.46", "Mo -3.19 0.00 -0.20", "S -1.35 -0.86 -1.21"], "top_of_the_path": ["Ar 0.38 -0.23 -0.17", "Mo 3.30 -0.18 0.38", "S 4.98 -0.94 1.79", "S 4.71 -1.01 -1.36", "S -2.88 1.66 1.19", "S -3.20 1.85 -1.87", "S 1.98 -1.14 2.07", "Mo -1.55 2.91 -0.43", "S 0.02 2.08 -1.85", "Mo 1.51 2.92 -0.27", "S 2.91 1.91 1.54", "S 3.10 1.55 -1.45", "S 1.47 4.60 1.43", "S 1.64 4.72 -1.74", "Mo -1.78 -2.77 -0.27", "S -0.20 -3.48 1.54", "S 0.21 -3.46 -1.45", "Mo 1.80 -2.77 0.38", "S 3.31 -3.84 1.79", "S 3.22 -3.57 -1.36", "S -3.24 -3.57 1.43", "S -3.27 -3.78 -1.74", "S -4.68 -0.93 1.34", "Mo -3.30 -0.12 -0.43", "S -1.79 -1.06 -1.86"]}, "run_times": ["r²SCAN+rVV10 relaxations of the perfect sheet's unit in VASP, at eight lattice constants (3 atoms): 1,317 s on 8 vCPUs (AMD EPYC).", "r²SCAN+rVV10 relaxation in VASP, with any trials of other spin states, 8 runs (77 to 78 atoms): 668 to 2,889 s each on 32 vCPUs (AMD EPYC, Intel Xeon).", "a search for resting places and paths, by the learned potential PET-MAD-S 1.6 (78 atoms): 1,003 s on 8 vCPUs (AMD EPYC).", "r²SCAN+rVV10 relaxation of one image across its path, in VASP, 43 runs (78 atoms): 347 to 2,123 s each on 16 vCPUs (AMD EPYC, Intel Xeon).", "r²SCAN+rVV10 search for a saddle in VASP, with the guest's vibrations and any trials of other spin states there, 2 runs (78 atoms): 4,206 to 6,151 s each on 32 vCPUs (AMD EPYC).", "single points in VASP, with any trials of other spin states, by r²SCAN+rVV10, rev-vdW-DF2, RPBE+D3(0), 5 runs (77 to 78 atoms): 4,447 to 15,037 s each on 16 vCPUs (AMD EPYC, Intel Xeon).", "single points in VASP, with any trials of other spin states, by r²SCAN+rVV10, HSE06+D3(BJ), 5 runs (77 to 78 atoms): 2,156 to 11,211 s each on 32 vCPUs (AMD EPYC, Intel Xeon).", "single points in VASP, with any trials of other spin states, by r²SCAN+rVV10 (77 atoms): 11,409 s on 16 vCPUs (Intel Xeon).", "single points in VASP, with any trials of other spin states, by r²SCAN+rVV10, rev-vdW-DF2, RPBE+D3(0) (1 atoms): 309 s on 8 vCPUs (AMD EPYC).", "single points in VASP, with any trials of other spin states, by r²SCAN+rVV10, HSE06+D3(BJ) (1 atoms): 159 s on 8 vCPUs (AMD EPYC).", "single points in VASP, with any trials of other spin states, by r²SCAN+rVV10 (1 atoms): 88 s on 8 vCPUs (AMD EPYC)."]}